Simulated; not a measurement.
{"formula": "Cs2Y2Te3Se", "space_group": "P3m1", "property": "effective masses", "method": {"name": "r²SCAN+rVV10 without spin–orbit coupling or phonons, as the bare bands' conductivity masses, averaged over each edge's carriers at 300 K", "program": "The DFT code and BoltzTraP2 26.3.1", "known_error": "In our tests against HSE06 with spin–orbit coupling, r²SCAN's mean masses were 8% off for the electrons of 12 semiconductors and 13% off for the holes of nine, which were mostly too light."}, "notes": ["A carrier's mass is the harmonic mean over directions.", "The distance to the next band is the least at one k-point, among the states within 0.1 eV of the edge.", "Spin–orbit coupling on its heavy atoms can change the masses markedly.", "Spin–orbit coupling splits a degenerate valence top, and can make the holes' density-of-states mass lighter.", "Values are capped at 50 mₑ. A heavier mass is only rough, and the interpolation's noise can make it far too light.", "The remaining notes are on the crystal's structure and ground state.", "The gap in r²SCAN+rVV10 is typically 20 to 30% too narrow, by our tests.", "With spin–orbit coupling a gap in r²SCAN+rVV10 is usually too narrow, so it needn't be nearer the real one than the gap without."], "structure": {"cell": {"a": 4.421, "c": 17.453}, "sites": [["Cs", "1a", 0, 0, 0], ["Cs", "1b", "1/3", "2/3", 0.487], ["Y", "1c", "2/3", "1/3", 0.2298], ["Y", "1c", "2/3", "1/3", 0.7436], ["Te", "1a", 0, 0, 0.33], ["Te", "1a", 0, 0, 0.6444], ["Te", "1b", "1/3", "2/3", 0.8429], ["Se", "1b", "1/3", "2/3", 0.1466]], "relaxed_in": "r²SCAN+rVV10", "starting_structure": "a calculated one from the Open Quantum Materials Database"}, "values": {"electron_mass_mₑ": 0.5, "electron_masses_by_direction_mₑ": {"in the ab plane": 0.45, "along c": 0.61}, "electron_density_of_states_mass_mₑ": 1.2, "effective_density_of_conduction_states_at_300_K_per_cm3": 3.3e+19, "conduction_bottom_at": "M", "distance_to_the_next_conduction_band_eV": 0.21, "hole_mass_mₑ": 0.64, "hole_masses_by_direction_mₑ": {"in the ab plane": 0.42, "along c": "over 50"}, "hole_density_of_states_mass_mₑ": 1.6, "effective_density_of_valence_states_at_300_K_per_cm3": 5.1e+19, "valence_top_at": "Γ", "distance_to_the_next_valence_band_eV": 0.0}, "ground_state": {"method": "r²SCAN+rVV10", "program": "dft", "energy_above_hull_meV_per_atom": 11, "magnetic_order": "none"}, "notes_on_the_results": {"notes": ["Holes, whose edge lies at Γ: 0.42 mₑ in the ab plane and over 16000 along c, with a harmonic mean of 0.64. Their density-of-states mass, with all bands and valleys, is 1.61 mₑ. Two bands meet at the edge, to within 5 meV."]}, "run_times": {"this_property": ["r²SCAN+rVV10 single point with band energies, 2 runs (8 atoms, 36 k-points): 9 s (bands at 1 k-point) and 19 s (bands at 27 k-points) on 4 vCPUs (Intel Xeon).", "r²SCAN+rVV10 single point with band energies, 5 runs (8 atoms, 36 k-points): from 9 s (bands at 320 k-points) to 38 s (bands at 249 k-points) on 16 vCPUs, summing to 1.7 min.", "BoltzTraP2, band interpolation and Boltzmann transport (8 atoms, 6 bands, 629 irreducible k-points): 15 s on 4 vCPUs (Intel Xeon).", "Together these used 30 vCPU-minutes."]}}